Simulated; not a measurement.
{"property": "adsorption energy", "adsorbate": "Hacac", "adsorbate_name": "acetylacetone (enol)", "adsorbate_formula": "C5H8O2", "surface": "α-quartz SiO₂(0001) with 9.7 geminal silanols per nm²", "series": ["Adsorption of the β-diketones on α-quartz SiO₂(0001) with 9.7 geminal silanols per nm², changing the end groups", "Adsorption of Hacac on hydroxylated SiO₂, changing its form and face", "Adsorption of Hacac on α-quartz SiO₂(0001), changing how the surface is ended"], "definition": "The energy of the slab with one adsorbate, less those of the relaxed clean slab and the free adsorbate, so that a negative one means binding. It has no zero-point, thermal or spin–orbit term.", "method": "Plane-wave PAW DFT, with a dipole correction and Gaussian smearing of 0.01 eV, extrapolated to none. r²SCAN+rVV10 relaxed the slabs at a cutoff of 570 eV with the Γ point. rev-vdW-DF2, RPBE-D3, HSE06-D3 and ωB97M-V are self-consistent single points on those structures, at 510 eV (570 for ωB97M-V). D3 is the dftd3 library's, with zero damping for RPBE and Becke–Johnson damping for HSE06. The free adsorbate is in a box, at Γ, relaxed from a conformer that the learned potential OrbMol chose. The DFT code's cutoffs are the middle of a smooth edge, and its single points have its search for lower electronic states. The slab's runs have no spin, and that with the adsorbate was tested for a magnetic state.", "slab": "The slab was cut from the bulk crystal, with five planes of Si. Its lowest layers are held at the bulk's places, and their cut bonds are capped with OH. Its top was annealed with the learned potential PET-MAD-S 1.6, and r²SCAN+rVV10 then chose among several forms. Its cell has 35 Si, 84 O and 28 H, and one adsorbate on one side, which is 0.70 per nm².", "search": "The learned potential PET-MAD with D3 and another learned potential proposed poses from 240 starts and 48 further moves. DFT took a few steps in 10 trials, and went on to relax 5. The search was for the whole molecule, and didn't look for its reactions, whose products may lie much lower. Starts were put in contact, so a barrier may lie between the gas and a structure here.", "known_errors": "Against 14 measured energies of small molecules on hydroxylated silica, r²SCAN+rVV10 failed our check. It missed them by 0.51 eV on average (95% of their mean), mostly binding too strongly, and changes between like cases by 0.30 eV (326%). The other methods' errors in the energies were 83% in rev-vdW-DF2, 78% in RPBE-D3, 101% in HSE06-D3 and 93% in ωB97M-V. All but one of those cases set a powder against the best site of a small patch of glass, which has deep hollows and strained Si. They leave out additions across a Si–O bond, by a rule made after the first results. On quartz, the one crystal, r²SCAN+rVV10's error was 5%. In 76 adsorptions of molecules on silicon and, less often, its oxide and nitride, mostly weak ones, the mean differences from our values corrected to CCSD(T) were 8% (0.05 eV) for r²SCAN+rVV10, 10% for rev-vdW-DF2, 12% for ωB97M-V, 15% for RPBE-D3 and 17% for HSE06-D3. In 70 random cases, two searches that were at least as thorough as this one differed by over 0.05 eV in five (by up to 1.2 eV, or about 50%), and in a sixth only one of them found a minimum with the molecule whole. So a lower structure is missed in a few per cent or more. In 25 cases, 1.3 to 2 times the area moved the energy by 0.02 eV on average (1%), and 0.19 at most. In 27 cases on nine crystalline faces, a slab half as thick again moved it by 0.01 eV on average (1%) and 0.08 at most, but on rutile TiO₂(110) the thickness moved it by up to 0.3 eV (12%).", "adsorption_energy_eV": {"r²SCAN+rVV10": -0.67, "rev-vdW-DF2": -0.6, "RPBE-D3": -0.51, "HSE06-D3": -0.65, "ωB97M-V": -0.65}, "agreement": "The 5 functionals agree on the sign. They span 0.16 eV, or 24% of r²SCAN+rVV10's value.", "log10_of_the_desorption_rate_per_s": {"about": "Only an estimate, which takes the binding energy for the barrier. Its prefactor of 1e16 per second is assumed, and could be off by two or three powers of ten. Each 0.1 eV of error in the energy is about another, and r²SCAN+rVV10 mostly binds too strongly, so the true rate is probably higher, and may lie outside the range. A reaction may come first.", "150 °C": {"r²SCAN+rVV10": 8, "range_over_the_functionals": [8, 10]}, "300 °C": {"r²SCAN+rVV10": 10, "range_over_the_functionals": [10, 12]}}, "in_r²SCAN+rVV10": {"geometry": {"about": "A bond here is a distance within 0.4 Å of the sum of two covalent radii, or 0.3 Å with H.", "binding": "No atom of it is within bonding distance of the surface. It accepts 1 hydrogen bond.", "hydrogen_bonds_ang": [{"surface O–H···O": 1.59}], "height_of_its_lowest_O_over_the_outermost_O_ang": 2.13, "its_most_changed_bonds_free_and_adsorbed_ang": {"O–H": [[1.036, 1.015]], "C–O": [[1.254, 1.268], [1.312, 1.314]], "C–C": [[1.426, 1.415], [1.501, 1.494], [1.486, 1.482], [1.376, 1.379]]}, "largest_move_in_the_slab_but_for_H_ang": {"O": 0.31}, "shortest_distance_to_its_periodic_images_ang": 6.98}, "parts_of_the_energy_eV": {"straining_the_slab": 0.26, "straining_the_adsorbate": 0.02, "joining_the_two_in_those_shapes": -0.95}, "rVV10's_term_within_the_whole_eV": -0.29, "bader_charges_e": {"net_on_the_adsorbate's_atoms": 0.05, "at_its_closest_bonds_before_and_after": {"surface H (which had bonds to 1 O)": [0.64, 0.67], "adsorbate O (which had bonds to 1 C)": [-1.2, -1.22]}}, "dipole_of_the_free_adsorbate_debye": 3.12, "shift_of_the_vacuum_level_on_adsorption_eV": -0.68, "other_relaxed_structures": [{"binding": "No atom of it is within bonding distance of the surface, and it has no ordinary hydrogen bond.", "energy_from_the_same_zero_eV": -0.49}], "structure": {"about": "In Å, from the slab's nearest atom, with z along the outward normal.", "cell_ang": [[12.878, 0.0, 0.0], [-6.439, 11.153, 0.0], [0.0, 0.0, 30.0]], "adsorbate": ["C -2.24 0.87 1.71", "C -1.85 -0.57 1.60", "O -0.70 -0.85 1.15", "C -2.72 -1.59 2.04", "C -2.37 -2.92 1.90", "C -3.25 -4.05 2.26", "O -1.20 -3.27 1.42", "H -1.77 1.44 0.91", "H -1.89 1.26 2.66", "H -3.32 1.00 1.65", "H -3.70 -1.34 2.43", "H -2.78 -4.65 3.05", "H -4.23 -3.72 2.59", "H -3.36 -4.71 1.39", "H -0.72 -2.40 1.21"], "nearest_atoms_of_the_slab": ["H 0.00 0.00 0.00", "O 0.48 0.40 -0.78", "O -3.56 -3.00 -0.88", "O -4.44 1.93 -0.89", "H -2.25 -5.97 -1.03", "O -2.96 -0.33 -1.14", "H 0.17 -4.68 -0.83", "H -4.51 -3.20 -0.96", "O -1.84 -5.09 -1.20", "H 0.66 2.04 -0.95", "H -3.37 -1.20 -1.04", "H 1.47 -2.76 -0.99", "O -2.26 1.83 -2.35", "Si -3.55 0.97 -1.88", "H -5.40 1.74 -0.90", "O 1.12 -4.48 -0.86", "Si -2.58 -3.83 -1.90", "O 1.88 -1.88 -1.12", "Si 1.20 -0.60 -1.83", "O -1.34 -2.90 -2.33", "H -4.07 3.63 -1.00", "O 0.99 2.96 -1.12", "O -2.60 -7.70 -0.89", "H -1.67 4.88 -0.89"]}}, "orbital_levels_from_the_vacuum_eV": {"about": "A thin slab's edges differ from a thick crystal's, and may be those of either face. An empty level within 1.2 eV of the vacuum is left out.", "r²SCAN+rVV10": {"clean_slab_over_the_whole_zone": {"highest_filled": -8.37, "lowest_empty": -1.91}, "free_adsorbate": {"highest_filled": -6.14, "lowest_empty": -2.11}, "with_the_adsorbate_on_the_mesh": {"highest_filled": -6.3, "lowest_empty": -2.33, "shares_of_those_on_the_adsorbate": [0.96, 0.97]}}, "HSE06": {"clean_slab_over_the_whole_zone": {"highest_filled": -9.29, "lowest_empty": -1.64}, "free_adsorbate": {"highest_filled": -6.67, "lowest_empty": -1.78}, "with_the_adsorbate_on_the_mesh": {"highest_filled": -6.8, "lowest_empty": -1.96, "shares_of_those_on_the_adsorbate": [0.97, 0.97]}}}, "runs_below": "They are those on the slab with its adsorbate, and any that ran out of memory. The references' had like inputs, and are left out with their warnings. The first steps were stopped after six on purpose, which the DFT code can call a failure.", "run_times": ["relaxations with a learned potential, and not DFT (162 atoms): 64 s on one shared H100.", "search for poses with the learned potential PET-MAD-S 1.6.0 and D3 (162 atoms): 2,657 s on 16 vCPUs (AMD EPYC).", "r²SCAN+rVV10 first steps from several poses in the DFT code, 3 runs (162 atoms): 177 to 409 s each on 8 vCPUs (AMD EPYC).", "r²SCAN+rVV10 relaxation, 5 runs (162 atoms): 189 to 431 s each on 8 vCPUs (AMD EPYC).", "r²SCAN+rVV10 single point, 2 runs (162 atoms): 136 to 228 s each on 8 vCPUs (AMD EPYC).", "rev-vdW-DF2 and RPBE single points (162 atoms): 49 s on 8 vCPUs (AMD EPYC).", "HSE06 single point (162 atoms): 13 s on one H200.", "ωB97M-V single point (162 atoms): 21 s on one H200."]}